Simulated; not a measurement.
{"material": "amorphous Ti₆₅Zr₃₅ oxide", "nominal_atomic_percent": {"O": 66.67, "Ti": 21.67, "Zr": 11.67}, "how_its_cells_were_made": "The learned potential PET-MAD-S 1.6 cooled 6 melts of about 102 atoms (starting temperature 3200 to 4000 K) at 70 to 87 K/ps, with its pressure corrected to DFT's, to 45% of their starting temperature, and then to 300 K in a few ps. VASP, in r²SCAN+rVV10 without spin, then relaxed each glass's atoms and volume at 0 K. Springs kept the hot anions from pairing. So fast a quench leaves more disorder than a real glass has, and the composition may really crystallise or unmix.", "cell": "Number 2 of 5. One cell's values scatter about the glass's.", "atoms_in_the_cell": {"O": 68, "Ti": 22, "Zr": 12}, "structure": {"method": "A learned potential's quench, last relaxed in r²SCAN+rVV10 by our DFT code.", "cubic_cell_side_angstrom": 10.548, "positions_angstrom": {"O": [[10.37, 9.51, 7.35], [8.3, 6.77, 1.29], [2.71, 8.75, 0.21], [0.99, 0.12, 5.29], [7.71, 8.92, 7.31], [0.39, 7.61, 1.08], [2.24, 4.23, 1.57], [7.28, 8.21, 3.09], [4.13, 0.32, 10.28], [10.34, 6.95, 3.59], [6.57, 9.61, 10.36], [8.94, 1.36, 6.16], [8.4, 2.22, 1.15], [2.31, 5.92, 10.05], [7.87, 6.04, 4.37], [7.82, 2.97, 7.8], [2.99, 3.53, 6.24], [6.42, 0.76, 7.07], [0.24, 0.09, 0.32], [4.82, 5.13, 0.71], [2.49, 0.29, 1.88], [6.11, 6.5, 6.54], [4.39, 2.56, 1.69], [2.2, 8.57, 3.6], [8.25, 4.49, 9.91], [3.99, 10.3, 4.01], [5.31, 6.17, 3.36], [1.53, 10.0, 8.94], [5.07, 8.56, 1.72], [5.43, 1.69, 4.94], [3.64, 5.6, 7.52], [1.02, 6.08, 6.27], [5.12, 9.4, 8.1], [5.52, 8.76, 5.39], [0.06, 6.72, 8.88], [0.13, 10.13, 2.94], [6.21, 2.1, 9.98], [3.73, 6.85, 5.29], [9.24, 1.51, 3.48], [1.48, 4.99, 4.04], [1.01, 1.55, 7.52], [3.85, 3.42, 9.12], [2.27, 1.9, 9.95], [7.76, 3.15, 4.65], [2.99, 6.49, 2.38], [8.5, 9.99, 1.6], [1.24, 4.0, 8.34], [5.98, 4.79, 8.93], [9.26, 4.71, 6.85], [9.32, 8.85, 9.59], [3.38, 1.04, 7.27], [4.78, 7.15, 9.21], [0.33, 3.28, 5.47], [8.36, 0.7, 9.04], [8.82, 9.34, 4.64], [3.07, 9.29, 6.38], [5.95, 0.56, 2.49], [9.95, 2.57, 9.45], [6.02, 3.92, 6.36], [9.12, 7.12, 6.21], [4.0, 3.92, 3.92], [2.31, 7.64, 8.18], [9.72, 4.43, 3.13], [0.43, 2.34, 1.53], [7.06, 4.35, 2.28], [2.59, 1.77, 3.91], [8.11, 6.74, 8.75], [10.47, 5.09, 0.57]], "Ti": [[4.48, 1.55, 3.32], [9.04, 6.07, 10.29], [2.6, 2.6, 7.9], [6.68, 9.67, 1.79], [1.98, 10.34, 3.58], [8.41, 3.26, 2.94], [7.07, 6.07, 2.73], [10.06, 10.35, 9.16], [2.18, 0.13, 0.13], [1.97, 3.35, 4.67], [4.43, 5.3, 9.48], [7.01, 2.35, 6.08], [1.55, 7.52, 10.0], [9.39, 7.9, 7.83], [9.83, 0.99, 1.74], [1.69, 5.85, 7.82], [9.72, 0.33, 4.85], [6.95, 10.1, 8.43], [3.88, 4.85, 2.21], [4.49, 2.13, 10.45], [1.68, 10.29, 7.1], [8.02, 2.59, 9.89]], "Zr": [[4.24, 7.67, 7.16], [4.52, 4.99, 5.59], [0.99, 5.88, 2.22], [7.41, 7.91, 5.28], [4.7, 8.85, 10.25], [10.05, 5.4, 5.03], [7.36, 5.16, 7.62], [1.02, 3.48, 0.0], [9.5, 8.42, 2.49], [4.74, 0.04, 6.07], [9.92, 2.85, 7.34], [4.08, 7.98, 3.59]]}}, "density": {"method": "The volume that VASP's r²SCAN+rVV10 gave after the learned potential's quench.", "known_error": "It was 4% from the measured density (root mean square) in 45 oxide glasses and dense films.", "g_per_cm3": 4.58}, "thermal_conductivity": {"method": "Calculated by the harmonic theory of Allen and Feldman, in r²SCAN+rVV10 without spin, by our plane-wave PAW DFT code. That relaxed the cell's atoms again at its volume, to 0.003 eV/Å, and found its force constants by perturbation theory, at 500 eV and Γ. They were interpolated to 4×4×4 wavevectors, with the long-ranged forces of the Born charges. A mode's diffusivity sums its couplings to the others by the heat flux, and we gave that sum's delta function a Gaussian's standard deviation of 1.2 meV, which is four spacings of the lower half of the modes. The modes have Bose–Einstein statistics, and the structure is frozen at every temperature. Anharmonicity, the long free paths of sound waves, any electrons' heat and a film's interfaces are left out.", "known_error": "It usually reads low, and it failed its check on films. For about 55 bulk oxide glasses at room temperature, it gave a median 0.8 of the measured value, and 0.65 to 1.1 for eight in ten. About a quarter of those were measured as diffusivities, which we multiplied by our own heat capacities. For 19 oxide and nitride films the median was 0.8 too, but that range was 0.5 to 1.6, and it predicted the changes between one laboratory's films no better than assuming none. In–Zn and In–Ga–Zn oxides read 0.45 to 0.75, and no oxide of Hf or Zr could be checked. Other temperatures are nearly unchecked, and the cold values can be much lower still, as Si₃N₄'s was at 100 K.", "at_300_k_w_per_m_k": 1.18, "along_x_y_and_z_at_300_k_w_per_m_k": [1.12, 1.21, 1.2], "by_temperature_w_per_m_k": {"100 K": 0.527, "150 K": 0.776, "200 K": 0.957, "250 K": 1.08, "300 K": 1.18, "400 K": 1.29, "500 K": 1.36, "600 K": 1.39}}, "dielectric_response": {"method": "Perturbation theory in r²SCAN+rVV10 by our DFT code, on a shifted 2×2×2 mesh, with the ions' part from the harmonic modes at Γ. One soft mode can dominate that part in a cell.", "known_error": "These weren't themselves checked against measurements. In 356 oxide cells both constants were a median 2% above those of a method in VASP, whose static constant erred by about 25% against measured oxides. That one was 1.6 to 1.8 times too high for five of nine films with much La or Zr, and only 0.4 to 0.6 of the four highest measured constants, those of Nb₂O₅, SrTa₂O₆, LaLuO₃ and a bismuth borate.", "electronic_dielectric_constant": 5.38, "static_dielectric_constant": 32.8, "mean_born_charges_e": {"O": -2.68, "Ti": 5.25, "Zr": 5.54}}, "notes_on_the_results": {"remarks": ["One melt gave no relaxation. The relaxation stalled."]}, "run_times": ["r²SCAN+rVV10 relaxation, perturbation theory with a field and Allen–Feldman sums in our DFT code (102 atoms): 664 s on 16 vCPUs (AMD EPYC)."]}